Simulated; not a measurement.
{"formula": "Li3Cr2UTe6", "space_group": "C2/m", "property": "orbital make-up of the electronic states", "method": {"name": "r²SCAN+rVV10, with Löwdin's projections of the states", "program": "our DFT code", "known_error": "In our tests on 61 crystals, our DFT code and VASP agreed within 0.05 eV on a centre and 1 point on a share nine times in ten, but another choice of orbitals often changes a share by 10 to 60% of itself, and typically moves a centre by 0.1 eV, or by 0.3 for an early metal's d and 0.7 for a metal's p."}, "notes": ["Our DFT code projects the states on free atoms' orbitals, made orthogonal by Löwdin's method, and our own script averages over energy, so counts and shares are approximate.", "A shell's centre is the mean energy of the middle 80% of its filled states, over all its element's atoms, and its marks are the means around their 10% and 90% points. Its count includes its share of the bonds, so a formally empty shell has one too.", "Energies are from the Fermi level, and states are counted down to −12 eV, or −17 for Cr 3d, U 6d, Te 5s and Te 5p. A shell may have gaps between its marks, so its centre is a mean and needn't be a level. Weight in a distant band can pull a mark far out, and the centre too.", "In reality the 5f states of U are much changed by spin–orbit coupling and by correlation, which are left out, so their figures are only a rough guide.", "Densities of states are of both spins, and are converged to about 5%, except beside narrow peaks and in dips. Those at the Fermi level are averaged over about 0.1 eV, so beside a steep edge they take in its tail.", "The rest of the states lies in shells that aren't named, such as most elements' outer s, or in no orbital, as between the atoms. Most metals' empty p shells aren't projected on, so their neighbours' counts and shares take in part of that weight.", "The d shell of U is wide enough to take in part of the neighbours' states, so its weight in the filled states and at the Fermi level can be too high.", "These states are calculated without spin–orbit coupling, which would split Te 5p.", "The remaining notes are on the crystal's structure and ground state.", "A partly filled 5f shell has several states in r²SCAN, and a calculation can end in one that is up to 0.1 eV per atom above the lowest, with another gap and another ranking of the magnetic orders. In our tests, r²SCAN's volumes for metals with moments on uranium ran from 4% too small to 7% too large.", "DFT can miss strong correlation in the 5f bands of uranium, so the real states at the Fermi level may be quite different.", "r²SCAN+rVV10 can give a metal moments that are too large, or that the real one lacks, and can choose the wrong order."], "caution": "The crystal's structure or ground state is in some doubt; see the notes after the results.", "values": {"filled_shells": {"Cr 3d": {"electrons_per_atom": 4.8, "centre_eV": -2.6, "lower_mark_eV": -4.2, "upper_mark_eV": -1.6}, "U 6d": {"electrons_per_atom": 2.3, "centre_eV": null, "lower_mark_eV": null, "upper_mark_eV": -1.9}, "U 5f": {"electrons_per_atom": 3.1, "centre_eV": -0.76, "lower_mark_eV": -2.3, "upper_mark_eV": -0.3}, "Te 5s": {"electrons_per_atom": 1.7, "centre_eV": -11.44, "lower_mark_eV": -12.1, "upper_mark_eV": -9.6}, "Te 5p": {"electrons_per_atom": 4.7, "centre_eV": -3.06, "lower_mark_eV": -4.7, "upper_mark_eV": -1.5}}, "states_at_the_fermi_level_per_eV_per_atom": 0.085, "mean_states_per_eV_per_atom_in_ranges_from_the_fermi_level": {"−1.5 to 0 eV": 0.34, "−0.3 to 0 eV": 0.1, "0 to 0.3 eV": 0.26, "0 to 1.5 eV": 0.57}, "shares_at_the_fermi_level_percent": {"Te 5p": 32, "Cr 3d": 31, "U 5f": 26, "U 6d": 3, "Te 5s": 3, "the rest": 6}, "states_at_the_fermi_level_per_eV_per_atom_of_its_element": {"Cr 3d": 0.16, "U 6d": 0.027, "U 5f": 0.27, "Te 5s": 0.004, "Te 5p": 0.055}}, "structure": {"cell": {"a": 7.124, "b": 12.322, "c": 7.298, "beta": 108.94}, "sites": [["Li", "2a", 0, 0, 0], ["Li", "4g", 0, 0.3414, 0], ["Cr", "4h", 0, 0.1673, 0.5], ["U", "2d", 0, 0.5, 0.5], ["Te", "4i", 0.2181, 0, 0.7406], ["Te", "8j", 0.2391, 0.1812, 0.26]], "relaxed_in": "r²SCAN+rVV10", "starting_structure": "a calculated one from the Alexandria database"}, "ground_state": {"method": "r²SCAN+rVV10", "program": "our DFT code", "energy_above_hull_meV_per_atom": 32, "magnetic_order": "ferromagnetic", "kind_of_order_is_decided_in_this_method": false}, "notes_on_the_results": {"notes": ["Part of U 6d lies far down, among the s bands, which pull its lower mark down to −11.5 eV, and can pull its centre too, which comes out at −4.27 eV, so neither is given as a value.", "Within 1.5 eV of the Fermi level the density of states, per eV and atom and averaged over about 0.1 eV, is highest (1.34) at +1.40 eV. Within 1.5 eV of the Fermi level it is lowest (0.071) at −0.10 eV.", "The remaining notes are on the crystal's structure and ground state.", "The ground state's moments on uranium are the spins alone, without the orbital moments that spin–orbit coupling brings. The real moments on uranium, and their order, may be quite different, and in many such metals they vanish.", "The magnetic order is undecided, since the lowest states are too close to rank with confidence.", "The ground state's bands, in r²SCAN+rVV10, touch or overlap only slightly, and that functional can close a real gap.", "Spin–orbit coupling takes the ground state's density of states at the Fermi level from 0.09 to 0.12 per eV per atom."]}, "run_times": {"this_property": ["Our DFT code, r²SCAN+rVV10 single point with density of states (12 atoms, 180 k-points, 1,210-point k-mesh for the density of states, spin-polarised): 3.2 min on 16 vCPUs (Intel Xeon)."]}}